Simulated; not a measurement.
{"formula": "Sr6SbS4", "space_group": "Cmcm", "property": "Mössbauer parameters", "of": {"nucleus": "121Sb"}, "method": {"name": "r²SCAN+rVV10", "program": "dft", "known_error": "In our tests its isomer shifts missed 16 measured ones by 0.5 mm/s on average, and its quadrupole couplings missed 83 measured ones of various elements, three of them Sb's, by 10% in the median."}, "notes": ["The parameters are for atoms at rest. Velocities are for the γ ray of 37.13 keV. The coupling is eQVzz, for the ground level's tabulated quadrupole moment Q of −543 mb (Stone, IAEA, INDC(NDS)-0833, 2021).", "The hyperfine field rests on the calculated magnetic order, leaves out its orbital and dipolar parts, and isn't given as a value. At Sb in Pd₂MnSb it was 15% too large (Phys. Rev. C 13, OSTI 7362589).", "The isomer shift is against InSb, from the density at the nucleus by a straight line that is fitted to the measured shifts of 16 sites. In our tests that line put InSb itself at +0.47 mm/s, and not at zero. How well it ranks similar crystals hasn't been tested.", "Spin–orbit coupling is left out, which can move the gradients at and beside Sb. In our tests it moved some heavy elements' by next to nothing, and Bi's in Bi₂Se₃ by over half.", "The gradients are those of the magnetic state, whose order, uneven filling of the orbitals or slight distortion can give a site a gradient or an asymmetry that the structure's symmetry forbids.", "The remaining notes are on the crystal's structure and ground state.", "r²SCAN+rVV10 can give a metal moments that are too large, or that the real one lacks, and can choose the wrong order."], "caution": "The crystal's structure or ground state is in some doubt; see the notes after the results.", "structure": {"cell": {"a": 4.382, "b": 14.07, "c": 21.668}, "sites": [["Sr", "4a", 0, 0, 0], ["Sr", "4c", 0, 0.1655, 0.25], ["Sr", "8f", 0, 0.2716, 0.5851], ["Sr", "8f", 0, 0.4587, 0.1627], ["Sb", "4c", 0, 0.8393, 0.25], ["S", "8f", 0, 0.0938, 0.1212], ["S", "8f", 0, 0.3626, 0.0414]], "relaxed_in": "r²SCAN+rVV10", "starting_structure": "a guess, made by putting other elements into a known structure and scaling its cell"}, "values": {"sites": {"Sb": {"isomer_shift_mm_per_s": 1.38, "quadrupole_coupling_mm_per_s": 6.92, "Vzz_1e21_V_per_m2": -15.8, "asymmetry": 0.6, "Vzz_axis": "along a", "contact_hyperfine_field_T": null}}}, "ground_state": {"method": "r²SCAN+rVV10", "program": "dft", "energy_above_hull_meV_per_atom": 46, "magnetic_order": "ferromagnetic", "kind_of_order_is_decided_in_this_method": false}, "notes_on_the_results": {"notes": ["At Sb the calculation gives a contact hyperfine field of +9.2 T, counted as positive along the crystal's net spin moment.", "By Löwdin's projections, Sb's valence shell holds 1.46 s and 4.03 p electrons, of which the p orbital along the axis of Vzz holds 1.40 electrons, and the two across it 1.32 each on average. These counts move charge from anions to cations, so they compare only between sites with like neighbours, and to about 0.03 electron. In our tests an imbalance of under 0.2 electron followed the gradient poorly. In a few test crystals an s electron was worth about −19 mm/s of shift, and a p electron +1.", "The remaining notes are on the crystal's structure and ground state.", "The magnetic order is undecided, since a rougher run with opposed spins, which are slight within the atomic spheres, ended near or below parallel spins and wasn't followed up.", "The ground state's bands, in r²SCAN+rVV10, touch or overlap only slightly, and that functional can close a real gap."]}, "run_times": {"this_property": ["r²SCAN+rVV10 single point with electric field gradients, 2 runs (22 atoms, spin-polarised): 93 s (160 k-points) and 2.7 min (300 k-points) on 16 vCPUs (Intel Xeon).", "r²SCAN+rVV10 single point (22 atoms, 160 k-points, spin-polarised): 2.8 min on 16 vCPUs (Intel Xeon).", "Together these used 1.9 vCPU-hours."]}}